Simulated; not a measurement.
{"formula": "MgZn4S5", "space_group": "P3m1", "property": "point defect", "of": {"defect": "Zn on Mg's site", "site": ["Mg", "1a", 0, 0, 0.2048]}, "method": {"name": "r²SCAN supercell at one k-point, searched from several starting structures in PBEsol, corrected for its size, and set against HSE06's band edges", "program": "VASP 6.6.1, with our DFT code for the band edges and the permittivity, and pydefect 0.10.1 for the correction", "known_error": "This sort of defect wasn't checked systematically, but donors' levels deeper than 0.1 eV were 0.4 eV from measured ones on average, and anion vacancies' 0.6 eV; formation energies were 0.5 eV off for Schottky and Frenkel pairs, nearly all in halides, and a like calculation of neutral oxygen vacancies was 0.8 eV off."}, "notes": ["An electron that might trap itself beside it wasn't sought. Only the nearest neighbours are listed, so longer bonds may be left out. HSE06 often makes so wide a gap too narrow, by a few tenths of an eV or, in the widest, by over 2 eV, so levels may lie further from one edge or both than is given, and one just inside the true gap may be missed. The edges' error also passes into the formation energies of charged states, and of those with a shallow or localised carrier.", "The remaining notes are on the crystal's structure and ground state.", "The gap in r²SCAN is typically 20 to 30% too narrow, by our tests."], "caution": "Some of these results are doubtful; see the notes after them.", "values": {"host_band_gap_eV": 3.45, "stable_charges": [0], "transition_levels": [], "formation_energy_with_fermi_level_at_valence_band_top_eV": {"0": -0.11}, "formation_energy_with_fermi_level_in_mid_gap_eV": -0.11, "growth_for_these_energies": {"favours_the_defect": "most", "chemical_potentials_from_elements_at_0_K_eV": {"Zn": 0.0, "Mg": -1.39}, "in_equilibrium_with": ["the phases into which the crystal would decompose, in its place", "solid MgS from the Materials Project", "solid ZnS from the Materials Project"]}}, "structure": {"cell": {"a": 3.844, "c": 31.549}, "sites": [["Mg", "1a", 0, 0, 0], ["Mg", "1a", 0, 0, 0.2048], ["Zn", "1a", 0, 0, 0.4055], ["Zn", "1a", 0, 0, 0.6023], ["Zn", "1a", 0, 0, 0.7991], ["Zn", "1b", "1/3", "2/3", 0.1022], ["Zn", "1b", "1/3", "2/3", 0.3071], ["Zn", "1b", "1/3", "2/3", 0.5039], ["Zn", "1b", "1/3", "2/3", 0.7007], ["Zn", "1b", "1/3", "2/3", 0.8974], ["S", "1a", 0, 0, 0.1269], ["S", "1a", 0, 0, 0.3313], ["S", "1a", 0, 0, 0.5281], ["S", "1a", 0, 0, 0.725], ["S", "1a", 0, 0, 0.9221], ["S", "1b", "1/3", "2/3", 0.0283], ["S", "1b", "1/3", "2/3", 0.2331], ["S", "1b", "1/3", "2/3", 0.4297], ["S", "1b", "1/3", "2/3", 0.6266], ["S", "1b", "1/3", "2/3", 0.8233]], "relaxed_in": "r²SCAN", "starting_structure": "a calculated one from the Alexandria database"}, "ground_state": {"method": "r²SCAN", "program": "our DFT code", "energy_above_hull_meV_per_atom": 18, "magnetic_order": "none"}, "notes_on_the_results": {"notes": ["Its formation energy is below zero at every Fermi level, so either the crystal takes up this defect in bulk, or a competing phase that would limit it isn't listed.", "Charges from +2 to −2 were calculated, in a supercell of 180 atoms whose images lie 11.5 Å apart. There, at one mean-value k-point, away from Γ, VASP relaxed 17 defect structures with PBEsol, and then, with r²SCAN, the best at each charge that the defect held. A relaxation stops, often at its first step in the second functional, once it is predicted to gain under 4 meV more in the first or 8 meV in the second, and that gain is counted. One that runs out of steps may have up to 50 meV left. The size correction (after Kumagai and Oba) uses a static permittivity of 8.0 to 8.2 by axis. Of two sites it is on the one that is lowest at a charge of 0, by 0.00 eV in PBEsol. Its other charges were started only there, and on another site its levels may differ.", "Aligned by the mean electrostatic potential, HSE06's valence-band top lies 0.46 eV below r²SCAN's, and its conduction-band bottom 0.18 eV above r²SCAN's, whose gap is 2.81 eV with the supercell's settings. Unless it is said below, a deep level stays put while those edges move, so its depth changes by that edge's shift.", "The defect is neutral at every Fermi level, with no level in the gap.", "At a charge of 0, it has 4 S at 2.32 to 2.37 Å, where Mg had 4 S at 2.39 to 2.46 Å.", "These energies put the crystal 18 meV per atom above its competing phases of other formulas, which is within the functional's error, so it is taken as level with them, which narrows the chemical potentials' range or fixes them.", "With the Fermi level at the valence-band top, the formation energy is 1.29 eV at a charge of +2. By these runs that charge is never stable, and in a larger cell the defect may not keep it."]}, "run_times": {"this_property": ["Our DFT code, r²SCAN single point (20 atoms, 36 k-points): 17 s on 4 vCPUs (AMD EPYC).", "Our DFT code, HSE06 single point (20 atoms, 36 k-points): 94 s on 16 vCPUs (AMD EPYC).", "Our DFT code, r²SCAN single point with band energies (20 atoms, 64 k-points, bands at 4 k-points): 37 s on 4 vCPUs (AMD EPYC).", "Our DFT code, r²SCAN DFPT Γ-point phonons, permittivity and Born charges with their ground state (20 atoms, 49 k-points, further k-points of its own for the field's response): 2.1 min on 16 vCPUs (AMD EPYC).", "pydefect, finite-size charge corrections, 18 runs: 3 to 12 s each on 4 vCPUs (AMD EPYC), summing to 80 s.", "Its runs, timed or not, include those on the perfect crystal, and any on an element, but not those behind its hull of competing phases."]}}